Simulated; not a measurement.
{"formula": "Sc2NiIr3", "space_group": "R-3m", "property": "optical response and colour of a metal", "method": {"name": "r²SCAN", "program": "dft", "known_error": "In our tests on 21 metals, its reflectance near 633 nm missed the measured one by 4 percentage points in the median, but by 19 to 28 in copper, TiN and AuAl₂, and in an earlier test by 38 in VN."}, "notes": ["The spectrum is that of independent particles, without local fields or spin–orbit coupling. The free electrons' damping isn't calculated, but taken as 0.1 eV. The transitions between bands are smeared by 0.1 eV, and their lifetimes, which would smooth peaks and dips, are left out.", "A reflectance is a flat surface's at normal incidence, and the colour is that of its mirror reflection in daylight. They and ε are means over polarisations. The film is free-standing and has that mean ε, and the sunlight is AM1.5G. The sphere is far smaller than the wavelength, and a value for a range is a mean over photon energy.", "The lowest plasmon is taken as the first energy at which ε₁ rises through zero with an ε₂ under 2, or under 5 if that zero is sharp. The strongest peak of energy loss can lie far higher. Over 8 eV ε₁ often grazes zero, so the plasmon can be many eV wide, and another zero could have counted. Its energy hasn't been tested against measurement."], "values": {"unscreened_plasma_energy_of_free_electrons_eV": 3.84, "polarisation_of_plasmon_and_onset": "none, as they are those of the mean ε", "lowest_plasmon_eV": 22.05, "interband_onset_eV": null, "reflectance_percent": {"450 nm": 65, "550 nm": 66, "633 nm": 66, "650 nm": 66}, "permittivity_at_633_nm": {"ε1": -7.9, "ε2": 35}, "interband_ε2": {"0.5 eV": 94, "0.75 eV": 68, "1 eV": 47, "1.25 eV": 41, "1.5 eV": 41, "2 eV": 33, "3 eV": 15, "5 eV": 8.9}, "plasmonic_quality_−ε1/ε2_at_633_nm": 0.23, "colour_CIELAB": {"L*": 85, "a*": 0, "b*": 1, "C*": 1}, "sunlight_absorbed_by_an_opaque_piece_percent": 34, "daylight_through_a_10_nm_film_percent": 14, "width_of_hyperbolic_range_eV": 0.0, "absorption_of_a_small_sphere_in_water_um2_per_um3": {"400 to 700 nm": 11, "700 to 1350 nm": 3.4}, "mean_interband_ε2_from_800_to_2500_nm": 56}, "structure": {"cell": {"a": 5.239, "c": 11.904}, "sites": [["Sc", "6c", 0, 0, 0.3738], ["Ni", "3a", 0, 0, 0], ["Ir", "9d", 0.5, 0, 0.5]], "relaxed_in": "r²SCAN", "starting_structure": "a guess, made by putting other elements into a known structure and scaling its cell"}, "ground_state": {"method": "r²SCAN", "program": "dft", "energy_above_hull_meV_per_atom": 8, "magnetic_order": "none"}, "notes_on_the_results": {"notes": ["The free electrons' plasma energy is 3.84 eV (3.8 across c and 3.9 along c). The mean ε₁ first rises through zero at 1.16 eV, but with an ε₂ of 42 that is too damped to count as a plasmon. The lowest zero that is sharp, or has little loss, is the plasmon at 22.05 eV.", "The mean ε₂ of the transitions between bands is already over 1 at 0.3 eV, the lowest energy that is looked at, so no onset is given. A clear window, in which it stays under 1 just above the plasmon, is looked for only where the plasmon lies under 5 eV.", "The absorption of a small sphere of it in water has no strong, clear peak between 0.5 and 5 eV, but rises to 60 μm² per μm³ by 5 eV. The sphere's plasmon needs ε₁ near −3.5 and a small ε₂.", "From 1.50 eV to 1.77 eV, ε₁ is negative for one polarisation and positive for another, and that is the widest of several such stretches. But to count as hyperbolic it has to be larger in size than ε₂ in both, and no such range is 0.05 eV wide. Within that stretch it comes nearest at 1.64 eV, where ε is −2.3 + 38i across c and 4.2 + 40i along c."]}, "run_times": {"this_property": ["r²SCAN single point with independent-particle optics (6 atoms, 676 k-points, 338-point k-mesh for the optics, 106 bands, k·p interpolation between the k-points): 67 s on 4 vCPUs (AMD EPYC)."]}}